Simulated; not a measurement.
{"formula": "V3Mn", "space_group": "R-3m", "property": "orbital make-up of the electronic states", "method": {"name": "r²SCAN, with Löwdin's projections of the states", "program": "our DFT code", "known_error": "In our tests on 61 crystals, our DFT code and VASP agreed within 0.05 eV on a centre and 1 point on a share nine times in ten, but another choice of orbitals often changes a share by 10 to 60% of itself, and typically moves a centre by 0.1 eV, or by 0.3 for an early metal's d and 0.7 for a metal's p."}, "notes": ["Our DFT code projects the states on free atoms' orbitals, made orthogonal by Löwdin's method, and our own script averages over energy, so counts and shares are approximate.", "A shell's centre is the mean energy of the middle 80% of its filled states, over all its element's atoms, and its marks are the means around their 10% and 90% points. Its count includes its share of the bonds, so a formally empty shell has one too.", "Energies are from the Fermi level, and states are counted down to −12 eV, or −17 for V 3d. A shell may have gaps between its marks, so its centre is a mean and needn't be a level. Weight in a distant band can pull a mark far out, and the centre too.", "Densities of states are of both spins, and are converged to about 5%, except beside narrow peaks and in dips. Those at the Fermi level are averaged over about 0.1 eV, so beside a steep edge they take in its tail.", "The rest of the states lies in shells that aren't named, such as most elements' outer s, or in no orbital, as between the atoms. Most metals' empty p shells aren't projected on, so their neighbours' counts and shares take in part of that weight.", "The remaining notes are on the crystal's structure and ground state.", "r²SCAN can give a metal moments that are too large, or that the real one lacks, and can choose the wrong order."], "caution": "The crystal's structure or ground state is in some doubt; see the notes after the results.", "structure": {"cell": {"a": 4.078, "c": 10.796}, "sites": [["V", "3a", 0, 0, 0], ["V", "6c", 0, 0, 0.25], ["Mn", "3b", 0, 0, 0.5]], "relaxed_in": "r²SCAN", "starting_structure": "a calculated one from the Open Quantum Materials Database"}, "values": {"filled_shells": {"V 3d": {"electrons_per_atom": 4.0, "centre_eV": -1.78, "lower_mark_eV": -3.5, "upper_mark_eV": -0.6}, "Mn 3d": {"electrons_per_atom": 5.8, "centre_eV": -2.47, "lower_mark_eV": -3.6, "upper_mark_eV": -1.0}}, "states_at_the_fermi_level_per_eV_per_atom": 0.77, "mean_states_per_eV_per_atom_in_ranges_from_the_fermi_level": {"−1.5 to 0 eV": 1.29, "−0.3 to 0 eV": 0.56, "0 to 0.3 eV": 0.86, "0 to 1.5 eV": 1.08}, "shares_at_the_fermi_level_percent": {"V 3d": 65, "Mn 3d": 19, "the rest": 16}, "states_at_the_fermi_level_per_eV_per_atom_of_its_element": {"V 3d": 0.67, "Mn 3d": 0.59}}, "ground_state": {"method": "r²SCAN", "program": "our DFT code", "energy_above_hull_meV_per_atom": 38, "magnetic_order": "antiferromagnetic"}, "notes_on_the_results": {"notes": ["Within 1.5 eV of the Fermi level the density of states, per eV and atom and averaged over about 0.1 eV, is highest (1.88) at −0.95 eV. It stays above half of that from −2.23 to −0.48 eV, which reaches beyond those 1.5 eV. Within 1.5 eV of the Fermi level it is lowest (0.52) at −0.20 eV.", "The remaining notes are on the crystal's structure and ground state.", "The crystal's relaxation began in space group Fm-3m with 4 atoms in the primitive cell, and didn't keep that symmetry.", "Another structure of this formula, one from Alexandria in space group Immm, lies 21 meV per atom below the crystal.", "Against the structure on which the magnetic orders were first compared, the lowest one's relaxation strains the crystal by up to 5.6%."]}, "run_times": {"this_property": ["Our DFT code, r²SCAN single point with density of states (8 atoms, 10×10×10 k-mesh, 19×19×19 k-mesh for the density of states, spin-polarised): 46 s on 16 vCPUs (AMD EPYC)."]}}